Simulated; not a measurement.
{"formula": "Ti3Co2Pd", "space_group": "P4/mmm", "property": "magnetic ground state among collinear orders", "method": {"name": "r²SCAN", "program": "dft", "known_error": "On metals of V to Ni other than oxides and halides in our tests, it told rightly whether a magnet has a net moment or is an antiferromagnet in 82 of 96, made strong magnets' net moments 14% too large on average, and gave moments to 13 of 22 that have no magnetic order. Its competing phases and elements may have used any of our builds. Put on one zero, their energies agreed within 0.13 meV per atom in nine of ten, but about one magnetic run in fifty ended in another state."}, "notes": ["The moments are spins alone, and a site's is that within a sphere whose radius is about 0.4 of its atom's shortest bond.", "A label such as Ti1 counts that element's sites, in the structure's order.", "r²SCAN puts the magnetic metals Cr, Fe and Co too low in energy beside many of their compounds, so one that has been made can seem unstable, most of all where that element is among its competing phases.", "Plain r²SCAN's moments in the antiferromagnetic metals that we tested were about right where the measured ones are large, but 1 to 2 μB too high where those are about 2 μB or less. Plain r²SCAN also gives moments, small or large, to many metals that have no magnetic order."], "caution": "Some of these results are doubtful; see the notes after them.", "structure": {"cell": {"a": 2.953, "c": 9.68}, "sites": [["Ti", "1a", 0, 0, 0], ["Ti", "2g", 0, 0, 0.3128], ["Co", "2h", 0.5, 0.5, 0.1539], ["Pd", "1d", 0.5, 0.5, 0.5]], "relaxed_in": "r²SCAN", "starting_structure": "a calculated one from the Alexandria database"}, "values": {"magnetic_order": "antiferromagnetic", "kind_of_order_is_decided_in_this_method": true, "net_moment_μB_per_formula_unit": 0.0, "site_moments_μB": {"Ti1": [0.25, -0.25], "Ti2": [0.07, -0.07], "Co": [1.39, -1.39]}, "list_of_orders": [{"order": "the ground state's order (spins opposed in none of the Co–Co pairs at 2.97 Å, none at 3.02 Å, all at 6.60 Å and none at 6.63 Å)", "energy_meV_per_magnetic_atom": -15.4}, {"order": "spins opposed in none of the Co–Co pairs at 2.97 Å, all at 3.02 Å, all at 6.60 Å and none at 6.63 Å", "energy_meV_per_magnetic_atom": -10.9}, {"order": "parallel spins", "energy_meV_per_magnetic_atom": 0}, {"order": "spins opposed in none of the Co–Co pairs at 2.97 Å, all at 3.02 Å, none at 6.60 Å and none at 6.63 Å", "energy_meV_per_magnetic_atom": 18.9}, {"order": "spins opposed in all of the Co–Co pairs at 2.97 Å, none at 3.02 Å, all at 6.60 Å and all at 6.63 Å", "energy_meV_per_magnetic_atom": 73}]}, "ground_state": {"method": "r²SCAN", "program": "dft", "energy_above_hull_meV_per_atom": 32}, "notes_on_the_results": {"notes": ["By their coarse meshes of k-points, the list's energies can be several meV off.", "Spins are parallel out to 6.61 Å, and opposed in all of the Co–Co pairs at 6.70 Å and in none at 7.25 Å. The spins form (001) layers 3.0 to 6.7 Å apart, two up and two down.", "This is the lowest state found from 13 collinear starts. The list's distances and energies, per Co, are from rougher runs with fewer k-points, on the structure relaxed from parallel spins. With the two compared states relaxed and with the full k-points, this state lies 21 meV per Co below parallel spins. The list leaves out further states, from +37 up."]}}